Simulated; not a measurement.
{"formula": "TaNb2C3", "space_group": "C2/m", "property": "optical response and colour of a metal", "method": {"name": "r²SCAN", "program": "dft", "known_error": "In our tests on 21 metals, its reflectance near 633 nm missed the measured one by 4 percentage points in the median, but by 19 to 28 in copper, TiN and AuAl₂, and in an earlier test by 38 in VN."}, "notes": ["The spectrum is that of independent particles, without local fields or spin–orbit coupling. The free electrons' damping isn't calculated, but taken as 0.1 eV. The transitions between bands are smeared by 0.1 eV, and their lifetimes, which would smooth peaks and dips, are left out.", "A reflectance is a flat surface's at normal incidence, and the colour is that of its mirror reflection in daylight. They and ε are means over polarisations. The film is free-standing and has that mean ε, and the sunlight is AM1.5G. The sphere is far smaller than the wavelength, and a value for a range is a mean over photon energy. The dip is the lowest clear local minimum from 390 to 750 nm, and its place is only rough.", "The lowest plasmon is taken as the first energy at which ε₁ rises through zero with an ε₂ under 2, or under 5 if that zero is sharp. The strongest peak of energy loss can lie far higher. Over 8 eV ε₁ often grazes zero, so the plasmon can be many eV wide, and another zero could have counted. Its energy hasn't been tested against measurement."], "values": {"unscreened_plasma_energy_of_free_electrons_eV": 6.83, "least_unscreened_plasma_energy_over_polarisations_eV": 6.51, "polarisation_of_plasmon_and_onset": "none, as they are those of the mean ε", "lowest_plasmon_eV": 18.24, "interband_onset_eV": null, "reflectance_percent": {"450 nm": 31, "550 nm": 45, "633 nm": 54, "650 nm": 57}, "permittivity_at_633_nm": {"ε1": -4.7, "ε2": 9.6}, "dip_in_reflectance": {"wavelength_nm": 440, "reflectance_percent": 31}, "interband_ε2": {"0.5 eV": 43, "0.75 eV": 30, "1 eV": 13, "1.25 eV": 9.3, "1.5 eV": 9.2, "2 eV": 9.0, "3 eV": 7.8, "5 eV": 13}, "plasmonic_quality_−ε1/ε2_at_633_nm": 0.49, "colour_CIELAB": {"L*": 73, "a*": 4, "b*": 16, "C*": 17}, "sunlight_absorbed_by_an_opaque_piece_percent": 35, "daylight_through_a_10_nm_film_percent": 44, "width_of_hyperbolic_range_eV": 0.0, "absorption_of_a_small_sphere_in_water_um2_per_um3": {"400 to 700 nm": 23, "700 to 1350 nm": 5.2}, "mean_interband_ε2_from_800_to_2500_nm": 18}, "structure": {"cell": {"a": 5.48, "b": 9.494, "c": 5.483, "beta": 109.47}, "sites": [["Ta", "4g", 0, 0.3339, 0], ["Nb", "2a", 0, 0, 0], ["Nb", "2d", 0, 0.5, 0.5], ["Nb", "4h", 0, 0.1653, 0.5], ["C", "4i", 0.2535, 0, 0.753], ["C", "8j", 0.2498, 0.3318, 0.7531]], "relaxed_in": "r²SCAN", "starting_structure": "a calculated one from the Alexandria database"}, "ground_state": {"method": "r²SCAN", "program": "dft", "energy_above_hull_meV_per_atom": 13, "magnetic_order": "none"}, "notes_on_the_results": {"notes": ["The free electrons' plasma energy is 6.83 eV (7.1 at 20° from a, 6.9 along b and 6.5 at 39° from c). The mean ε₁ first rises through zero at 2.43 eV, but with an ε₂ of 7.7 that is too damped to count as a plasmon. The lowest zero that is sharp, or has little loss, is the plasmon at 18.24 eV.", "Up to 8 eV, the mean ε₂ of the transitions between bands has a local peak of 17 at 4.0 eV. It is already over 1 at 0.3 eV, the lowest energy that is looked at, so no onset is given. A clear window, in which it stays under 1 just above the plasmon, is looked for only where the plasmon lies under 5 eV.", "Between 0.5 and 5 eV, a small sphere of it in water absorbs with its most prominent peak at 2.36 eV, where its cross-section for each volume is 28 μm² per μm³ and ε is −0.95 + 8.0i. By 5 eV that cross-section has risen further, to 37. The sphere's plasmon needs ε₁ near −3.5 and a small ε₂.", "From 5.83 eV to 5.92 eV, ε₁ is negative for one polarisation and positive for another. But to count as hyperbolic it has to be larger in size than ε₂ in both, and no such range is 0.05 eV wide. Within that stretch it comes nearest at 5.86 eV, where ε is −0.07 + 10i along b and 0.07 + 9.9i nearly perpendicular to the ab plane.", "The remaining notes are on the crystal's structure and ground state.", "Another structure of this formula, one from our own calculations in space group P6_3/mcm, lies 7 meV per atom below the crystal."]}, "run_times": {"this_property": ["r²SCAN single point with independent-particle optics (12 atoms, 8×8×8 k-mesh, 75 empty bands): 12 min on 16 vCPUs (AMD EPYC)."]}}